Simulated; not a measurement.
{"formula": "Y2CuAl2", "space_group": "C2/m", "property": "optical response and colour of a metal", "method": {"name": "r²SCAN", "program": "dft", "known_error": "In our tests on 21 metals, its reflectance near 633 nm missed the measured one by 4 percentage points in the median, but by 19 to 28 in copper, TiN and AuAl₂, and in an earlier test by 38 in VN."}, "notes": ["The spectrum is that of independent particles, without local fields or spin–orbit coupling. The free electrons' damping isn't calculated, but taken as 0.1 eV. The transitions between bands are smeared by 0.1 eV, and their lifetimes, which would smooth peaks and dips, are left out.", "A reflectance is a flat surface's at normal incidence, and the colour is that of its mirror reflection in daylight. They and ε are means over polarisations. The film is free-standing and has that mean ε, and the sunlight is AM1.5G. The sphere is far smaller than the wavelength, and a value for a range is a mean over photon energy.", "r²SCAN puts the filled d bands of Cu too high, so any transitions from them begin too low, in a true metal by some tenths of an eV.", "The lowest plasmon is taken as the first energy at which ε₁ rises through zero with an ε₂ under 2, or under 5 if that zero is sharp. The strongest peak of energy loss can lie far higher. Over 8 eV ε₁ often grazes zero, so the plasmon can be many eV wide, and another zero could have counted. Its energy hasn't been tested against measurement."], "values": {"unscreened_plasma_energy_of_free_electrons_eV": 2.75, "least_unscreened_plasma_energy_over_polarisations_eV": 2.21, "polarisation_of_plasmon_and_onset": "in the direction in which the crystal conducts best", "lowest_plasmon_eV": 13.29, "interband_onset_eV": null, "reflectance_percent": {"450 nm": 44, "550 nm": 47, "633 nm": 55, "650 nm": 56}, "permittivity_at_633_nm": {"ε1": -4.9, "ε2": 14}, "interband_ε2": {"0.5 eV": 64, "0.75 eV": 48, "1 eV": 37, "1.25 eV": 28, "1.5 eV": 22, "2 eV": 13, "3 eV": 8.5, "5 eV": 9.0}, "plasmonic_quality_−ε1/ε2_at_633_nm": 0.35, "colour_CIELAB": {"L*": 76, "a*": 4, "b*": 5, "C*": 7}, "sunlight_absorbed_by_an_opaque_piece_percent": 43, "daylight_through_a_10_nm_film_percent": 37, "width_of_hyperbolic_range_eV": 0.0, "absorption_of_a_small_sphere_in_water_um2_per_um3": {"400 to 700 nm": 24, "700 to 1350 nm": 6.0}, "mean_interband_ε2_from_800_to_2500_nm": 38}, "structure": {"cell": {"a": 10.565, "b": 4.399, "c": 10.593, "beta": 118.19}, "sites": [["Y", "4i", 0.008, 0, 0.3309], ["Y", "4i", 0.1886, 0, 0.1079], ["Cu", "4i", 0.2734, 0, 0.6515], ["Al", "4i", 0.3484, 0, 0.442], ["Al", "4i", 0.4892, 0, 0.1203]], "relaxed_in": "r²SCAN", "starting_structure": "a calculated one from the Alexandria database"}, "ground_state": {"method": "r²SCAN", "program": "dft", "energy_above_hull_meV_per_atom": 32, "magnetic_order": "none"}, "notes_on_the_results": {"notes": ["The free electrons' plasma energy is 2.75 eV (3.2 along b, 2.7 at 5° from a and 2.2 nearly perpendicular to the ab plane). The plasmon is given for light polarised in the direction in which the crystal conducts best. That polarisation's ε₁ first rises through zero at 1.83 eV, but with an ε₂ of 14 that is too damped to count as a plasmon. The lowest zero that is sharp, or has little loss, is the plasmon at 13.29 eV.", "For light polarised in the direction in which the crystal conducts best, the ε₂ of the transitions between bands is already over 1 at 0.3 eV, the lowest energy that is looked at, so no onset is given. A clear window, in which it stays under 1 just above the plasmon, is looked for only where the plasmon lies under 5 eV.", "At 633 nm, by axis, ε is −10 + 18i perpendicular to the bc plane, −3.9 + 9.7i along c and −0.65 + 14i along b. Depending on the polarisation, the reflectance runs from 49 to 65%, a contrast of 16 points.", "The absorption of a small sphere of it in water has no strong, clear peak between 0.5 and 5 eV, but rises to 57 μm² per μm³ by 5 eV. The sphere's plasmon needs ε₁ near −3.5 and a small ε₂.", "From 2.19 eV to 3.60 eV, ε₁ is negative for one polarisation and positive for another, and that is the widest of several such stretches. But to count as hyperbolic it has to be larger in size than ε₂ in both, and no such range is 0.05 eV wide. Within that stretch it comes nearest at 2.64 eV, where ε is −3.9 + 8.4i nearly perpendicular to the bc plane and 2.2 + 10i at 8° from c."]}, "run_times": {"this_property": ["r²SCAN single point with independent-particle optics (10 atoms, 300 k-points, 130 bands, k·p interpolation between the k-points): 38 s on 16 vCPUs (AMD EPYC)."]}}